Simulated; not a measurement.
{"fragment": "CH3N(CH)CH3", "formula": "C3H7N", "face": "Ir(111)", "about": "Part of a network of reactions for the thermal atomic layer deposition of Ir on itself. The slab was cut from the crystal at rev-vdW-DF2's lattice (a = 3.859 Å), and is 11.1 Å thick, with its lowest 67% of atoms held. In rev-vdW-DF2's tests of this slab with Cl, CO and an adatom, a finer k-mesh than the energies' moved an energy of adsorption by up to 0.02 eV (1.0%), a wider cell (where the site was the same) by 0.05 eV (2.3%), and more held layers by 0.06 eV (2.9%), where the percentages are of those energies' mean size.", "method": "Plane-wave PAW DFT. rev-vdW-DF2 made the structures and vibrations, from starts that learned potentials proposed, and r²SCAN+rVV10, optB88-vdW and RPBE are single points on those structures. optB88-vdW is close kin to rev-vdW-DF2, so their agreement shows little, and RPBE has no dispersion, so it binds large fragments too weakly. A star marks what is adsorbed. Each fragment is alone in its cell on a clean face, where a film that grows is crowded and rough. Energies are electronic, with no zero-point energy unless they say so. The slab is Ir96, with its lowest 64 atoms held, in a cell of 1.03 nm² by 30 Å, with a dipole correction. Its k-mesh is 2×2 shifted for structures and 3×3 shifted for energies, which are extrapolated from a Gaussian smearing of 0.2 eV. Each energy had a search for lower electronic states. rev-vdW-DF2's also tested for a magnet, and the other methods have spin only where it found one. Free molecules and solids were relaxed in rev-vdW-DF2 too, in cells and meshes of their own, and each method has one cutoff for them and the slab. Atoms count as bonded within 1.22 times the sum of their covalent radii plus 0.1 Å, and hollows of different stacking aren't told apart. Wavenumbers are with the slab held still, so by the reduced mass the stretch of a bond to one of its atoms is too low, by up to about half where that atom is much the lighter.", "search": "The learned potential PET-MAD relaxed 112 starts, which were made by docking it at random sites. It then tried 64 changes to the lowest. Another learned potential relaxed 144 more starts. DFT relaxed 2 of the proposed structures.", "known_errors": ["Against 9 binding energies of H, O and small molecules on Ru, Rh and Ir, derived from measurements, the mean absolute error was 0.33 eV (29% of the mean size) in rev-vdW-DF2, 0.49 (43%) in r²SCAN+rVV10, 0.33 (29%) in optB88-vdW and 0.29 (25%) in RPBE. In rev-vdW-DF2, all of them were too strong. RPBE's error is mostly that of NH₃ and two alkanes, which it binds too weakly or not at all. In rev-vdW-DF2, 7 differences between them of over 0.2 eV (0.61 on average) were 25% off, and 100% had the right sign. So rev-vdW-DF2 missed our pass mark (0.2 eV and 25%, with differences under 50% off and 85% right in sign). Trends between faces are barely tested. No measured case had a halogen, a precursor or a large ligand, or was on Mo or a compound.", "A random 75 early fragments were searched again, about three times as hard and from another seed. In rev-vdW-DF2 that found a state over 0.1 eV lower (3% of a mean formation energy) in 6 of them, by at most 0.8 eV. The larger ones among them had had about 50 to 65 starts on PET-MAD, where later ones have 112."], "first_starts_that_became_something_else_on_PET-MAD": {"CH3N(C)CH3* + H*": 8}, "formation_energy_eV": {"reaction": "3 CH4(g) + NH3(g) → CH3N(CH)CH3* + 4 H2(g)", "rev-vdW-DF2": 1.65, "r²SCAN+rVV10": 1.77, "optB88-vdW": 1.68, "RPBE": 3.41, "range": "1.76 eV, 83% of their mean size (0.12 eV without RPBE)", "signs": "agree"}, "in_rev-vdW-DF2": {"bonded": "C to 2 Ir; N to 1 Ir", "bonds_to_the_slab_Å": {"C1–Ir(s)": [2.08, 2.08], "N3–Ir(s)": [2.17]}, "own_bonds_Å": {"C1–N3": 1.49, "N3–C4": 1.49, "N3–C8": 1.49}, "bader_charge_e": -0.1, "bader_charges_e": {"C1": 0.01, "N3": -0.91, "C4": 0.28, "C8": 0.28}, "work_function_eV": {"clean": 5.75, "with_it": 4.59}, "d_band_centre_of_the_bonded_atoms_when_clean_eV": -2.13, "largest_move_of_a_slab_atom_Å": 0.11, "wavenumbers_cm-1": "121 139 181 233 254 293 301 399 490 543 635 745 807 921 973 1070 1122 1125 1185 1215 1367 1395 1403 1411 1425 1434 2905 2908 2923 2975 2976 3030 3035", "poses_and_their_eV_above_it_on_the_structures_mesh": [["C to 2 Ir; N to 1 Ir", 0.0], ["C to 1 Ir", 0.39]], "structure_Å": "C1 0.00 0.00 1.65; H2 0.62 -0.36 2.49; N3 -1.22 0.70 2.12; C4 -0.91 1.91 2.94; H5 -1.84 2.45 3.14; H6 -0.44 1.59 3.88; H7 -0.21 2.56 2.38; C8 -2.10 -0.17 2.94; H9 -3.04 0.37 3.15; H10 -1.59 -0.42 3.88; H11 -2.32 -1.09 2.39; Ir(s) -0.40 -1.33 0.10; Ir(s) 0.95 1.01 0.10; Ir(s) -1.84 1.06 0.08"}, "run_times": ["a search for a fragment's poses with the learned potential PET-MAD (107 atoms): 543 s on 16 vCPUs (AMD EPYC).", "relaxations with a learned potential, and not DFT (107 atoms): 27 s on one shared H100.", "rev-vdW-DF2 relaxation of a slab, 3 runs (96 to 107 atoms): 58 to 232 s each on 16 vCPUs (AMD EPYC).", "rev-vdW-DF2 single point on a slab, with a search for lower electronic states, 3 runs (96 to 107 atoms): 37 to 655 s each on 16 vCPUs (AMD EPYC).", "r²SCAN+rVV10 single point on a slab, with a search for lower electronic states, 2 runs (96 to 107 atoms): 276 to 322 s each on 16 vCPUs (AMD EPYC).", "optB88-vdW single point on a slab, with a search for lower electronic states, 2 runs (96 to 107 atoms): 70 to 88 s each on 16 vCPUs (AMD EPYC).", "RPBE single point on a slab, with a search for lower electronic states, 2 runs (96 to 107 atoms): 52 to 177 s each on 16 vCPUs (AMD EPYC, Intel Xeon).", "rev-vdW-DF2 force constants of an adsorbate by finite differences in the DFT code, 2 runs (107 atoms): 714 to 2,605 s each on 16 vCPUs (AMD EPYC, Intel Xeon)."]}